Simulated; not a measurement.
{"formula": "LaAgO3", "space_group": "Pbcm", "property": "electric field gradients and quadrupole couplings", "method": {"name": "r²SCAN", "program": "dft", "known_error": "In our tests on 74 crystals, 83 quadrupole couplings of various elements lay typically 10% from the measured ones, and within 25% four times in five, though small ones can be far off."}, "notes": ["The gradients are for atoms at rest. Vzz is the tensor's principal value of largest size. A coupling is the size of eQVzz/h, for the isotope's tabulated quadrupole moment Q (Stone, IAEA, INDC(NDS)-0833, 2021). A site's number counts its element's sites in the structure's order.", "The remaining notes are on the crystal's structure and ground state.", "In our tests on oxides and fluorides of Cu or Ag that is beyond divalent, the gap in r²SCAN was typically 45 to 65% narrower than HSE06's, which may itself be too wide."], "caution": "Some of these results are doubtful; see the notes after them.", "structure": {"cell": {"a": 4.018, "b": 13.094, "c": 5.7}, "sites": [["Ag", "4d", 0.0773, 0.1721, 0.25], ["La", "4d", 0.2623, 0.9182, 0.25], ["O", "4c", 0.8305, 0.25, 0], ["O", "8e", 0.255, 0.0796, 0.0068]], "relaxed_in": "r²SCAN", "starting_structure": "a calculated one from the Open Quantum Materials Database"}, "values": {"sites": {"Ag": {"Vzz_1e21_V_per_m2": 1.49, "asymmetry": 0.38}, "La": {"Vzz_1e21_V_per_m2": -4.85, "asymmetry": 0.76, "Vzz_axis": "at 38° to its shortest bond (to O)", "isotope": "139La", "quadrupole_coupling_size_MHz": 24.1, "highest_NQR_line_MHz": 4.86}, "O1": {"Vzz_1e21_V_per_m2": -11.8, "asymmetry": 0.81, "isotope": "17O", "quadrupole_coupling_size_MHz": 7.3, "highest_NQR_line_MHz": 1.99}, "O2": {"Vzz_1e21_V_per_m2": 13.3, "asymmetry": 0.08, "isotope": "17O", "quadrupole_coupling_size_MHz": 8.24, "highest_NQR_line_MHz": 2.47}}}, "ground_state": {"method": "r²SCAN", "program": "dft", "energy_above_hull_meV_per_atom": 0, "magnetic_order": "none"}, "notes_on_the_results": {"notes": ["Where the asymmetry is near 1, Vzz's sign and axis say little.", "The remaining notes are on the crystal's structure and ground state.", "Learned potentials relaxed some other structures of this formula and put them higher, and DFT didn't calculate them, so one may still be lower."]}, "run_times": {"this_property": ["r²SCAN single point with electric field gradients (20 atoms, 140 k-points): 23 s on 4 vCPUs (AMD EPYC)."]}}